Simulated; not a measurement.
{"formula": "RhO2", "space_group": "P4_2/mnm", "property": "electron–phonon coupling and superconductivity", "method": {"name": "An attempt at harmonic phonons and their coupling to the electrons by linear response in r²SCAN, without spin–orbit coupling, and then at the isotropic Eliashberg equations, with an assumed μ* of 0.13, the conventional value (arXiv:cond-mat/9604124), which we take at the phonons' root mean square energy", "program": "dft", "known_error": "In our tests on 39 superconductors it gave 0.3 to 5.5 times the measured transition temperature, and typically 1.3 times, on 20 its λ was typically 1.5 times the value inferred from experiment, and a few metals that hardly superconduct, or don't, got transitions of up to 12 K."}, "notes": ["The remaining notes are on the crystal's structure and ground state.", "Without a U, r²SCAN can turn an insulating oxide or halide with moments into a metal.", "r²SCAN can give a metal moments that are too large, or that the real one lacks, and can choose the wrong order."], "caution": "Some of these results are doubtful; see the notes after them.", "values": {"electron_phonon_coupling_lambda": null, "superconducting_temperature_K": null}, "structure": {"cell": {"a": 4.495, "c": 3.089}, "sites": [["Rh", "2a", 0, 0, 0], ["O", "4f", 0.3063, 0.3063, 0]], "relaxed_in": "r²SCAN", "starting_structure": "a measured one from the Crystallography Open Database"}, "ground_state": {"method": "r²SCAN", "program": "dft", "energy_above_hull_meV_per_atom": 0, "magnetic_order": "ferromagnetic", "kind_of_order_is_decided_in_this_method": false}, "notes_on_the_results": {"notes": ["No value is given. The ground state has moments, which a run in PBEsol didn't keep, and this calculation is of the crystal without them.", "The run's numbers follow all the same. They may be far off.", "The DFT code relaxed the crystal again in r²SCAN, where its volume is 0.5% smaller. Linear response gave its harmonic phonons and their coupling to the electrons, on a mesh that stands for a supercell 12 Å wide. The electrons' smearing of 0.4 eV, with which the phonons were calculated, can hide a weak charge-density wave. For the sums over the Fermi surface, the phonons and their coupling were interpolated onto a much denser mesh.", "Coupling: λ = 0.18, with 0.59 states per eV per atom at r²SCAN's Fermi level. The phonons that couple have a logarithmic mean of 46.6 meV and a root mean square of 59.3 meV, so λ⟨ω²⟩ = 641 meV². That product goes inversely as the mass of the atoms that move, so it weighs light atoms most, and compares the strength of scattering only between crystals of like masses. The highest phonon is 90.8 meV.", "Phonons under 46.8 meV give half of λ. By wavevector, the 44% of the zone that couples most strongly gives half. The three lowest of the 18 branches give 19%. By the atoms that move, Rh gives 0.06 and O gives 0.12.", "Transition: the isotropic Eliashberg equations give none down to 0.1 K with an assumed repulsion of μ* = 0.13, or even 0.10.", "The coupling makes the electrons 1 + λ = 1.18 times as heavy, and with that their heat capacity over the temperature is γ = 4.92 mJ/(mol K²) per formula unit. The bands alone give a plasma energy of E = 3.7 eV and a Fermi speed of v = 0.30 × 10⁶ m/s, in the mean over directions. With no isotropic transition, no gap, penetration depth or coherence length is given.", "With an eighth of the points on the mesh for the Fermi surface, λ comes out 1% lower. The full mesh's density of states is within 3% of the converged one. The phonons' own mesh wasn't refined. At q = (0.5, 0, 0), q = (0.5, 0, 0.5), q = (0.5, 0.5, 0) and q = (0.5, 0.5, 0.5) in the reciprocal axes of the cell that is given, where a distortion would double the primitive cell, the phonons are merely interpolated, so an instability there could be missed.", "The remaining notes are on the crystal's structure and ground state.", "The magnetic order is undecided, since the lowest states are too close to rank with confidence.", "The ground state leaves out spin–orbit coupling, which is strong on Rh, and can change or remove the moments, and with them the order and any gap."]}, "run_times": {"this_property": ["r²SCAN single point, 2 runs (6 atoms): 6 s (144 k-points) and 8 s (1,408 k-points) on 4 vCPUs (AMD EPYC).", "r²SCAN relaxation (6 atoms, 588 k-points, 6 steps): 10 s on 4 vCPUs (AMD EPYC).", "r²SCAN DFPT electron–phonon coupling with its ground state, Boltzmann resistivity and Eliashberg equations (6 atoms, 972 k-points, 36-point q-mesh, 18,432-point fine k- and q-mesh): 40 min on 60 vCPUs (Intel Xeon).", "Together these used 40 vCPU-hours."]}}